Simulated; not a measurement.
{"step": "CH3CH2OH* → CH3CH2O* + H*", "face": "Cu(111)", "about": "Part of a network of reactions for the thermal atomic layer deposition of Cu on itself. The slab was cut from the crystal at rev-vdW-DF2's lattice (a = 3.608 Å), and is 6.2 Å thick, with its lowest 50% of atoms held. In rev-vdW-DF2's tests of this slab with Cl, CO and an adatom, a finer k-mesh than the energies' moved an energy of adsorption by up to 0.02 eV (1.4%), a wider cell (where the site was the same) by 0.03 eV (2.2%), and more held layers by 0.04 eV (3.0%), where the percentages are of those energies' mean size.", "method": "Plane-wave PAW DFT in our DFT code. rev-vdW-DF2 made the structures and vibrations, from starts that learned potentials proposed, and r²SCAN+rVV10, optB88-vdW and RPBE are single points on those structures. optB88-vdW is close kin to rev-vdW-DF2, so their agreement shows little, and RPBE has no dispersion, so it binds large fragments too weakly. A star marks what is adsorbed. Each fragment is alone in its cell on a clean face, where a film that grows is crowded and rough. Energies are electronic, with no zero-point energy unless they say so. The slab is Cu64, with its lowest 32 atoms held, in a cell of 0.90 nm² by 25 Å, with a dipole correction. Its k-mesh is 2×2 shifted for structures and 4×4 shifted for energies, which are extrapolated from a Gaussian smearing of 0.2 eV. Each energy had a search for lower electronic states. rev-vdW-DF2's also tested for a magnet, and the other methods have spin only where it found one. Wavenumbers are with the slab held still, so by the reduced mass the stretch of a bond to one of its atoms is too low, by up to about half where that atom is much the lighter. Reactants and products are each at their lowest found, and apart, from runs that aren't among those timed here. Free molecules and solids were relaxed in rev-vdW-DF2 too, in cells and meshes of their own, and each method has one cutoff for them and the slab. Atoms count as bonded within 1.22 times the sum of their covalent radii plus 0.1 Å, and hollows of different stacking aren't told apart.", "search": "The learned potential PET-MAD began 18 scans and 40 guesses with the bonds half made, and refined the lowest, which it also tried at 24 other places. Another learned potential climbed from 32 copies of the lowest tops. DFT tried 4 of the lowest paths, and a lower one may exist. Moves between sites and conformers are taken to be faster than the step. One calculator jumped between all these structures, which is the likely cause of any warning on its trajectory's energy.", "known_errors": ["Against 15 barriers of small molecules on Ru, Rh, Ir and NiAl, derived from measurements (three are those of functionals that match molecular beams, one of them RPBE), the mean absolute error was 0.41 eV (46% of the mean size) in rev-vdW-DF2, 0.50 (55%) in r²SCAN+rVV10, 0.35 (39%) in optB88-vdW and 0.16 (18%) in RPBE. On average rev-vdW-DF2 put the 7 from the gas 0.56 eV (77%) too low, the 5 splittings on the surface 0.29 eV (31%) too low and the 3 recombinations 0.28 eV (22%) too high. In rev-vdW-DF2, 29 differences between them of over 0.2 eV (0.87 on average) were 58% off, and 86% had the right sign. So rev-vdW-DF2 missed our pass mark (0.2 eV and 25%, with differences under 50% off and 85% right in sign). RPBE met it. Trends between faces are barely tested. No measured case had a halogen, a precursor or a large ligand, or was on Mo or a silicide.", "A random 162 steps were searched again on PET-MAD alone, about three times as hard and from another seed. In rev-vdW-DF2 its top was over 0.1 eV lower (about 14% of a typical barrier) in 24, and that much higher in 11. Only 10 of the lower ones were converged saddles that lead to the products, and those were at most 0.5 eV lower.", "As a test of the program alone, VASP made r²SCAN+rVV10 single points on the same structures for 1099 steps of smaller fragments without spin. Its barriers differed from our DFT code's by a mean 0.004 eV (0.6% of their mean size), and by at most 0.03."], "outcome": "The top is a saddle that was converged on DFT's forces, with a negative curvature along its mode. DFT relaxations from its two sides gave the structures before and after it. Those could stop at 0.05 eV/Å, so either may be a shelf and no true minimum.", "top_above_the_reactants_eV": {"rev-vdW-DF2": 1.12, "r²SCAN+rVV10": 1.07, "optB88-vdW": 1.16, "RPBE": 1.31, "range": "0.24 eV, 21% of their mean size (0.09 eV without RPBE)"}, "top_above_the_free_molecule_eV": {"rev-vdW-DF2": 0.63, "r²SCAN+rVV10": 0.4, "optB88-vdW": 0.61, "RPBE": 1.47, "range": "1.07 eV, 138% of their mean size (0.23 eV without RPBE)", "signs": "agree"}, "reaction_energy_eV": {"rev-vdW-DF2": -0.09, "r²SCAN+rVV10": -0.35, "optB88-vdW": -0.07, "RPBE": 0.19, "range": "0.54 eV, 309% of their mean size (0.28 eV without RPBE)", "signs": "differ, but only by RPBE's"}, "rates": {"about": "By transition-state theory, at kT/h over the highest in free energy of the top and the two sides, with no tunnelling, diffusion or count of equivalent paths. Where two fragments meet, a constant is per site, and is to be multiplied by both coverages. The adsorbate's atoms vibrate harmonically on a rigid slab, with imaginary modes and those under 50 cm⁻¹ raised to that, which understates the entropy of what is loosely bound.", "°C": [200, 300, 400], "forward": {"rev-vdW-DF2_zero_point_change_to_the_top_eV": -0.21, "rev-vdW-DF2_prefactor_over_the_top_at_300_°C_per_s": "3.4e+12", "log10_rate_constant_per_s": {"rev-vdW-DF2": [2.8, 4.6, 5.8], "r²SCAN+rVV10": [3.4, 5.0, 6.2], "optB88-vdW": [2.3, 4.2, 5.5], "RPBE": [0.8, 2.9, 4.4], "range": [2.6, 2.1, 1.8], "range_without_RPBE": [1.1, 0.8, 0.7]}}, "backward": {"rev-vdW-DF2_zero_point_change_to_the_top_eV": -0.09, "rev-vdW-DF2_prefactor_over_the_top_at_300_°C_per_s": "5.3e+13", "log10_rate_constant_per_s": {"rev-vdW-DF2": [1.7, 3.9, 5.4], "r²SCAN+rVV10": [-0.5, 2.0, 3.9], "optB88-vdW": [1.4, 3.6, 5.2], "RPBE": [2.7, 4.7, 6.1], "range": [3.2, 2.7, 2.2], "range_without_RPBE": [2.2, 1.9, 1.5]}}, "from_the_gas": {"about": "Of an ideal gas that is trapped at every collision, and then either leaves or takes this step, on 15 sites a nm².", "collisions_per_site_and_s_at_10_Pa": [12000.0, 11000.0, 10000.0], "log10_chance_per_collision": {"rev-vdW-DF2": [-8.5, -7.5, -6.7], "r²SCAN+rVV10": [-6.1, -5.5, -5.0], "optB88-vdW": [-8.3, -7.3, -6.5], "RPBE": [-17.5, -14.9, -13.0], "range": [11.4, 9.4, 8.0], "range_without_RPBE": [2.4, 2.0, 1.7]}}}, "in_rev-vdW-DF2": {"apart": {"CH3CH2OH*": "no bond to the slab", "CH3CH2O*": "O to 3 Cu", "H*": "H to 3 Cu"}, "along_the_path": {"before": {"eV_against_the_top_on_the_structures_mesh": -1.13, "parting_O8–H9_Å": 0.98, "bonded": "no bond to the slab"}, "top": {"eV_against_the_top_on_the_structures_mesh": 0.0, "parting_O8–H9_Å": 1.41, "bonded": "O to 2 Cu; H to 1 Cu"}, "after": {"eV_against_the_top_on_the_structures_mesh": -1.05, "parting_O8–H9_Å": 2.85, "bonded": "O to 3 Cu; H to 3 Cu"}}, "at_the_top": {"bonds_to_the_slab_Å": {"O8–Cu(s)": [2.13, 2.19], "H9–Cu(s)": [1.81]}, "own_bonds_Å": {"C1–H2": 1.1, "C1–H3": 1.1, "C1–H4": 1.1, "C1–C5": 1.52, "C5–H6": 1.1, "C5–H7": 1.1, "C5–O8": 1.44}, "bader_charge_e": -0.4, "bader_charges_e": {"C1": 0.02, "H2": 0.0, "H3": 0.01, "H4": -0.0, "C5": 0.47, "H6": 0.01, "H7": 0.01, "O8": -1.01, "H9": 0.09}, "work_function_eV": {"clean": 5.02, "with_it": 4.41}, "d_band_centre_of_the_bonded_atoms_when_clean_eV": -2.44, "largest_move_of_a_slab_atom_Å": 0.14, "wavenumbers_cm-1": "1236i 19 37 74 113 167 232 276 426 593 782 843 991 1014 1072 1124 1250 1327 1350 1426 1429 1448 2913 2925 2948 2993 3002", "structure_Å": "C1 0.00 0.00 3.31; H2 0.78 0.69 2.95; H3 0.14 -0.15 4.39; H4 0.13 -0.97 2.81; C5 -1.38 0.56 3.03; H6 -2.16 -0.13 3.39; H7 -1.52 1.53 3.53; O8 -1.58 0.76 1.62; H9 -2.80 0.30 1.08; Cu(s) -0.40 1.64 0.09; Cu(s) -1.65 -0.69 -0.02; Cu(s) -3.07 1.70 -0.05"}}, "notes": ["In RPBE the reactant lies above the free molecule at this structure, so that method's rates here mean little.", "No barrier was sought between the gas and its adsorbed state."], "run_times": ["a search for a fragment's poses with the learned potential PET-MAD (73 atoms): 592 s on 16 vCPUs (AMD EPYC).", "a search for a step's saddles with the learned potential PET-MAD (73 atoms): 1,426 s on 16 vCPUs (Intel Xeon).", "rev-vdW-DF2 search for a saddle and its ends in our DFT code, with the learned potential PET-MAD choosing the steps, 2 runs (73 atoms): 838 to 996 s each on 16 vCPUs (Intel Xeon).", "rev-vdW-DF2 relaxation of a slab in our DFT code (64 atoms): 33 s on 16 vCPUs (AMD EPYC).", "rev-vdW-DF2 single point on a slab in our DFT code, with a search for lower electronic states, 3 runs (64 to 73 atoms): 22 to 715 s each on 16 vCPUs (AMD EPYC, Intel Xeon).", "r²SCAN+rVV10 single point on a slab in our DFT code, with a search for lower electronic states, 2 runs (64 to 73 atoms): 210 to 235 s each on 16 vCPUs (AMD EPYC).", "optB88-vdW single point on a slab in our DFT code, with a search for lower electronic states, 2 runs (64 to 73 atoms): 71 to 73 s each on 16 vCPUs (AMD EPYC, Intel Xeon).", "RPBE single point on a slab in our DFT code, with a search for lower electronic states, 2 runs (64 to 73 atoms): 50 to 125 s each on 16 vCPUs (AMD EPYC, Intel Xeon).", "searches for saddles and their ends with a learned potential, and not DFT (73 atoms): 29 s on one shared H100.", "rev-vdW-DF2 force constants of an adsorbate by finite differences in our DFT code, 2 runs (73 atoms): 620 to 898 s each on 16 vCPUs (Intel Xeon)."]}